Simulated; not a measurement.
{"formula": "La2YAs3", "space_group": "P-3m1", "property": "electric field gradients and quadrupole couplings", "method": {"name": "r²SCAN+rVV10", "program": "dft", "known_error": "In our tests on 74 crystals, 83 quadrupole couplings of various elements lay typically 10% from the measured ones, and within 25% four times in five, though small ones can be far off."}, "notes": ["The gradients are for atoms at rest. Vzz is the tensor's principal value of largest size. A coupling is the size of eQVzz/h, for the isotope's tabulated quadrupole moment Q (Stone, IAEA, INDC(NDS)-0833, 2021). A site's number counts its element's sites in the structure's order."], "caution": "Some of these results are doubtful; see the notes after them.", "values": {"sites": {"La": {"Vzz_1e21_V_per_m2": -0.1, "asymmetry": 0.0, "isotope": "139La", "quadrupole_coupling_size_MHz": 0.477, "highest_NQR_line_MHz": 0.102}, "Y": {"Vzz_1e21_V_per_m2": 0.06, "asymmetry": 0.0}, "As1": {"Vzz_1e21_V_per_m2": 0.11, "asymmetry": 0.0, "Vzz_axis": "along c", "isotope": "75As", "quadrupole_coupling_size_MHz": 0.826, "highest_NQR_line_MHz": 0.413}, "As2": {"Vzz_1e21_V_per_m2": -0.14, "asymmetry": 0.0, "Vzz_axis": "along c", "isotope": "75As", "quadrupole_coupling_size_MHz": 1.02, "highest_NQR_line_MHz": 0.509}}}, "structure": {"cell": {"a": 4.281, "c": 10.482}, "sites": [["La", "2d", "1/3", "2/3", 0.3268], ["Y", "1a", 0, 0, 0], ["As", "1b", 0, 0, 0.5], ["As", "2d", "1/3", "2/3", 0.8451]], "relaxed_in": "r²SCAN+rVV10", "starting_structure": "a calculated one from the Open Quantum Materials Database"}, "ground_state": {"method": "r²SCAN+rVV10", "program": "dft", "energy_above_hull_meV_per_atom": 12, "magnetic_order": "none"}, "notes_on_the_results": {"notes": ["By Löwdin's projections, As1's p orbital along the axis of Vzz holds 1.32 electrons, and the two across it 1.32 each on average; As2's p orbital along the axis of Vzz holds 1.34 electrons, and the two across it 1.35 each on average. These counts move charge from anions to cations, so they compare only between sites with like neighbours, and to about 0.03 electron. In our tests an imbalance of under 0.2 electron followed the gradient poorly.", "At La and Y, a coarser mesh of k-points may change the gradient by up to a quarter, or by 0.04 × 10²¹ V/m² where it is small.", "The remaining notes are on the crystal's structure and ground state.", "The ground state's bands, in r²SCAN+rVV10, touch or overlap only slightly, and that functional can close a real gap."]}, "run_times": {"this_property": ["r²SCAN+rVV10 single point with electric field gradients, 2 runs (6 atoms): 8 s (1,125 k-points) and 12 s (2,888 k-points) on 16 vCPUs (AMD EPYC).", "r²SCAN+rVV10 single point (6 atoms, 576 k-points): 19 s on 4 vCPUs (AMD EPYC).", "Together these used 6.6 vCPU-minutes."]}}